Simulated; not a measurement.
{"formula": "Zr3CNS", "space_group": "P-3m1", "property": "relaxed structure and formation energy", "method": {"name": "r²SCAN", "program": "dft", "known_error": "On compounds other than oxides and halides in our tests, it missed measured formation enthalpies by 0.06 eV per atom and volumes by 1.6% on average. Its competing phases and elements may have used any of our builds. Put on one zero, their energies agreed within 0.13 meV per atom in nine of ten, but about one magnetic run in fifty ended in another state."}, "notes": ["A learned potential took the relaxation's first steps, and DFT finished it. No distortion of lower symmetry was looked for, except any that an order of spins or orbitals brings, so the crystal may be unstable against one.", "The hull is built from a list of measured and predicted phases of these elements, in the same method. Most of those were relaxed by a learned potential and then loosely by DFT, which in a few left the potential's cell as it was.", "In our tests the cohesive energies of 22 transition metals missed by 0.4 eV per atom on average, and a compound carries its elements' errors in proportion.", "The states at the Fermi level are averaged over about 0.1 eV.", "A label such as Zr1 counts that element's sites, in the structure's order.", "Our list of phases has no other structure of this formula, so none was compared."], "structure": {"cell": {"a": 3.359, "c": 17.547}, "sites": [["Zr", "1a", 0, 0, 0], ["Zr", "1b", 0, 0, 0.5], ["Zr", "2d", "1/3", "2/3", 0.1442], ["Zr", "2d", "1/3", "2/3", 0.3537], ["C", "2d", "1/3", "2/3", 0.58], ["N", "2d", "1/3", "2/3", 0.9277], ["S", "2c", 0, 0, 0.2466]], "relaxed_in": "r²SCAN", "before_relaxation": {"source": "a calculated one from the Open Quantum Materials Database", "space_group": "P-3m1", "cell": {"a": 3.358, "c": 17.655}, "sites": [["Zr", "1a", 0, 0, 0], ["Zr", "1b", 0, 0, 0.5], ["Zr", "2d", "1/3", "2/3", 0.1459], ["Zr", "2d", "1/3", "2/3", 0.3542], ["C", "2d", "1/3", "2/3", 0.579], ["N", "2d", "1/3", "2/3", 0.9274], ["S", "2c", 0, 0, 0.2479]]}}, "values": {"formation_energy_eV_per_atom": -1.596, "energy_above_hull_meV_per_atom": 89, "cohesive_energy_eV_per_atom": 7.0, "band_gap_eV": 0.0, "states_at_fermi_level_per_eV_per_atom": 0.3, "unenhanced_sommerfeld_coefficient_mJ_per_K2_per_mol_of_atoms": 0.71, "density_g_per_cm3": 6.42, "volume_Å3_per_atom": 14.29, "magnetic_order": "none", "dimensions_of_bonding": 3, "is_polar": false, "nearest_neighbours_Å": {"Zr–C": 2.26, "Zr–N": 2.31, "Zr–S": 2.64}, "neighbours": {"Zr1": "6 N at 2.32 Å and 12 Zr (6 at 3.19 and 6 at 3.36 Å) [ZrN₆ octahedron]", "Zr2": "6 C at 2.39 Å and 12 Zr (6 at 3.22 and 6 at 3.36 Å) [ZrC₆ octahedron]", "Zr3": "3 N at 2.31 Å, 3 S at 2.64 Å and 10 Zr (3 at 3.19, 6 at 3.36 and 1 at 3.68 Å) [ZrN₃S₃ octahedron, angles 79 to 94°]", "Zr4": "3 C at 2.26 Å, 3 S at 2.70 Å and 10 Zr (3 at 3.22, 6 at 3.36 and 1 at 3.68 Å) [ZrC₃S₃ octahedron, angles 77 to 96°]", "C": "6 Zr (3 at 2.26 and 3 at 2.39 Å)", "N": "6 Zr (3 at 2.31 and 3 at 2.32 Å)", "S": "6 Zr (3 at 2.64 and 3 at 2.70 Å)"}, "lowest_mixture_of_other_formulas": [{"formula": "Zr2CS", "space_group": "P6_3/mmc", "share_of_atoms": 0.667, "formation_energy_eV_per_atom": -1.552, "structure_is_from": "the Materials Project"}, {"formula": "ZrN", "space_group": "P6_3/mmc", "share_of_atoms": 0.333, "formation_energy_eV_per_atom": -1.953, "structure_is_from": "our own calculations"}], "energy_above_that_mixture_meV_per_atom": 89}, "notes_on_the_results": {"notes": ["Through its 0 to 6 C, 0 to 6 N and 0 to 3 S, each Zr shares a face with 0 to 1 Zr, edges with 9 to 12 Zr, and corners with 6 to 9 Zr (Zr–N/C/S–Zr 137 to 180°).", "The formation energy is relative to ω-Zr (lower in r²SCAN than its usual form), graphite, N₂ molecules and orthorhombic S₈.", "The ZrN in the mixture lies 16 meV per atom below a measured form, which is in space group Fm-3m (COD 1538058).", "No lower state came from starting with parallel or opposed spins.", "Its electrons could fill whole bands, but these overlap the next by at least 0.70 eV."]}, "run_times": {"relaxation_and_ground_state": ["The learned potential PET-MAD, first guess at the structure, which DFT may not use (12 atoms): 9 s on 4 vCPUs (Intel Xeon).", "r²SCAN single point, 9 runs (12 atoms): from 10 s (242 k-points, light settings) to 24 s (242 k-points, spin-polarised, light settings) on 4 vCPUs (Intel Xeon), summing to 2.3 min.", "r²SCAN single point, 3 runs (24 atoms, spin-polarised, light settings): from 12 s (121 k-points) to 46 s (108 k-points) on 16 vCPUs (Intel Xeon), summing to 89 s.", "r²SCAN relaxation (12 atoms, 288 k-points, 6 steps): 5 s on 16 vCPUs (AMD EPYC).", "r²SCAN single point with band energies (12 atoms, 288 k-points, bands at 161 k-points): 15 s on 16 vCPUs (AMD EPYC).", "Together these used 39 vCPU-minutes."]}}